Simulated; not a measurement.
{"formula": "Zr4Ru3Zn", "space_group": "Pmmm", "property": "Mössbauer parameters", "of": {"nucleus": "99Ru"}, "method": {"name": "r²SCAN", "program": "dft", "known_error": "In our tests its isomer shifts missed 11 measured ones by 0.06 mm/s on average, of a range of 1.9."}, "notes": ["The parameters are for atoms at rest. Velocities are for the γ ray of 89.4 keV. The coupling is eQVzz, for the excited level's tabulated quadrupole moment Q of +231 mb (Stone, IAEA, INDC(NDS)-0833, 2021). A site's number counts its element's sites in the structure's order.", "The isomer shift is against Ru metal, from the density at the nucleus by a straight line that is fitted to the measured shifts of 11 sites. Four of those are complex ions, which we calculated in salts of our own choice. We haven't compared this nucleus's calculated couplings with measured ones."], "structure": {"cell": {"a": 3.27, "b": 4.63, "c": 9.288}, "sites": [["Zr", "1a", 0, 0, 0], ["Zr", "1c", 0, 0, 0.5], ["Zr", "2r", 0, 0.5, 0.2459], ["Ru", "1f", 0.5, 0.5, 0], ["Ru", "2s", 0.5, 0, 0.2492], ["Zn", "1h", 0.5, 0.5, 0.5]], "relaxed_in": "r²SCAN", "starting_structure": "a calculated one from the Alexandria database"}, "values": {"sites": {"Ru1": {"isomer_shift_mm_per_s": -0.04, "quadrupole_coupling_mm_per_s": -0.02, "Vzz_1e21_V_per_m2": -0.26, "asymmetry": 0.09, "Vzz_axis": "along b"}, "Ru2": {"isomer_shift_mm_per_s": 0.04, "quadrupole_coupling_mm_per_s": -0.06, "Vzz_1e21_V_per_m2": -0.82, "asymmetry": 0.41, "Vzz_axis": "along c"}}, "mean_isomer_shift_mm_per_s": 0.01}, "ground_state": {"method": "r²SCAN", "program": "dft", "energy_above_hull_meV_per_atom": 24, "magnetic_order": "none"}, "notes_on_the_results": {"notes": ["At Ru2, a coarser mesh of k-points changes the quadrupole coupling by 0.01 mm/s.", "By Löwdin's projections, Ru1's d orbitals hold 7.43 electrons, and dxy + dx²−y² − (dxz + dyz)/2 − dz² is −0.02, with z along the axis of Vzz; Ru2's d orbitals hold 7.42 electrons, and dxy + dx²−y² − (dxz + dyz)/2 − dz² is 0.00, with z along the axis of Vzz. These counts move charge from anions to cations, so they compare only between sites with like neighbours, and to about 0.03 electron. A positive imbalance makes Vzz more positive, but uneven p orbitals, which aren't counted, often outweigh it."]}, "run_times": {"this_property": ["r²SCAN single point with electric field gradients, 2 runs (8 atoms): 14 s (1,300 k-points) and 25 s (2,808 k-points) on 16 vCPUs (AMD EPYC).", "r²SCAN single point (8 atoms, 616 k-points): 34 s on 4 vCPUs (AMD EPYC).", "Together these used 13 vCPU-minutes."]}}